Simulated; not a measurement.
{"formula": "Ca2Co6P5", "space_group": "I4/mmm", "property": "electric field gradients and quadrupole couplings", "method": {"name": "r²SCAN", "program": "dft", "known_error": "In our tests on 74 crystals, none a known magnet or with a U, 83 quadrupole couplings lay typically 10% from the measured ones, but small ones can be far off, and in four salts with nearly degenerate d orbitals Fe's Mössbauer splittings were mostly 1.6 to 3 times too large."}, "notes": ["The gradients are for atoms at rest. Vzz is the tensor's principal value of largest size. A coupling is the size of eQVzz/h, for the isotope's tabulated quadrupole moment Q (Stone, IAEA, INDC(NDS)-0833, 2021). A site's number counts its element's sites in the structure's order.", "The gradients are those of the magnetic state, whose order, uneven filling of the orbitals or slight distortion can give a site a gradient or an asymmetry that the structure's symmetry forbids. Where it makes a site's atoms differ, the largest is given. An NQR line leaves out the hyperfine field of that order, which would split it.", "The remaining notes are on the crystal's structure and ground state.", "r²SCAN puts the magnetic metals Cr, Fe and Co too low in energy beside many of their compounds, so one that has been made can seem unstable, most of all where that element is among its competing phases.", "r²SCAN can give a metal moments that are too large, or that the real one lacks, and can choose the wrong order."], "caution": "Some of these results are doubtful; see the notes after them.", "values": {"sites": {"Ca": {"Vzz_1e21_V_per_m2": -0.89, "asymmetry": 0.0, "isotope": "43Ca", "quadrupole_coupling_size_MHz": 0.882, "highest_NQR_line_MHz": 0.189}, "Co1": {"Vzz_1e21_V_per_m2": -0.99, "asymmetry": 0.0, "Vzz_axis": "along c", "isotope": "59Co", "quadrupole_coupling_size_MHz": 10.1, "highest_NQR_line_MHz": 2.16}, "Co2": {"Vzz_1e21_V_per_m2": -2.16, "asymmetry": 0.0, "Vzz_axis": "along c", "isotope": "59Co", "quadrupole_coupling_size_MHz": 22.0, "highest_NQR_line_MHz": 4.71}, "P1": {"Vzz_1e21_V_per_m2": 0.37, "asymmetry": 0.0}, "P2": {"Vzz_1e21_V_per_m2": 6.16, "asymmetry": 0.0}, "P3": {"Vzz_1e21_V_per_m2": 4.56, "asymmetry": 0.0}}}, "structure": {"cell": {"a": 3.745, "c": 24.58}, "sites": [["Ca", "4e", 0, 0, 0.1508], ["Co", "4d", 0, 0.5, 0.25], ["Co", "8g", 0, 0.5, 0.052], ["P", "2a", 0, 0, 0], ["P", "4e", 0, 0, 0.2962], ["P", "4e", 0, 0, 0.402]], "relaxed_in": "r²SCAN", "starting_structure": "a calculated one from the Open Quantum Materials Database"}, "ground_state": {"method": "r²SCAN", "program": "dft", "energy_above_hull_meV_per_atom": 21, "magnetic_order": "antiferromagnetic", "kind_of_order_is_decided_in_this_method": false}, "notes_on_the_results": {"notes": ["At Co2, a coarser mesh of k-points changes the gradient by 7%.", "By Löwdin's projections, Co1's d orbitals hold 8.03 electrons, and dxy + dx²−y² − (dxz + dyz)/2 − dz² is −0.12, with z along the axis of Vzz; Co2's d orbitals hold 8.03 electrons, and dxy + dx²−y² − (dxz + dyz)/2 − dz² is −0.08, with z along the axis of Vzz. These counts move charge from anions to cations, so they compare only between sites with like neighbours, and to about 0.03 electron. A positive imbalance makes Vzz more positive, but uneven p orbitals, which aren't counted, often outweigh it.", "At Ca, P1, P2 and P3, a coarser mesh of k-points may change the gradient by up to a quarter, or by 0.04 × 10²¹ V/m² where it is small.", "The remaining notes are on the crystal's structure and ground state.", "The magnetic order is undecided, since the lowest states are too close to rank with confidence."]}, "run_times": {"this_property": ["r²SCAN single point with electric field gradients, 2 runs (26 atoms, spin-polarised): 48 s (144 k-points) and 67 s (392 k-points) on 16 vCPUs (AMD EPYC).", "r²SCAN single point (26 atoms, 256 k-points, spin-polarised): 55 s on 16 vCPUs (AMD EPYC).", "Together these used 45 vCPU-minutes."]}}